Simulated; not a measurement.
{"formula": "MgAl2O4", "space_group": "Fd-3m", "property": "a dopant's or impurity's charge states, levels and formation energy", "of": {"defect": "Ca on Mg's site"}, "series": ["Guests on Mg's site in MgAl2O4 (Fd-3m)", "Ca on Mg's site in different crystals"], "results": {"r²SCAN": {"method": {"name": "r²SCAN supercell at one k-point, searched from several starting structures in PBEsol, corrected for its size, and set against HSE06's band edges, with the energies of the states that are stable or nearly so from a larger supercell of 182 atoms", "program": "VASP 6.6.1 for the supercells and the alignment of the band edges, and our DFT code for the host's permittivities, gap in HSE06 and competing phases, with our own scripts for the search, the relaxations and the size correction", "known_error": "As it's run here, against 16 measured levels of s and p elements on a site (12 in Si or Ge), this method was 0.09 eV off on average, or 7% of the gap (34% at worst), where guessing mid-gap is 31% off. That passed our mark. It gave no value for 2 more. The tests of the method as it's run here weren't blind: the calculation, and our rules for which values count, were refined after results on those cases had been seen, though nothing was fitted to them. Localised holes have come out as much as 0.8 eV too deep, which for Zn in Ga₂O₃ was 108% of the measured depth. Formation energies were checked only for 8 interstitial 3d metals in Si, and were 0.43 eV (16%) from measured ones on average, and mostly too low.", "formation_energies": "They are VASP's, all lowered by 0.16 eV, which is our DFT code's difference from it on single points at a charge of 0, each with its own elements. That is because VASP's PAW files here are lighter."}, "values": {"host_band_gap_in_HSE06_eV": 7.18, "stable_charges": [1, 0], "transition_levels": [{"charges": "+1/0", "rests_on": "the carrier's orbital in the distorted cell without it, which avoids self-interaction", "above_valence_band_eV": 0.99, "below_conduction_band_eV": 6.19, "kind": "hole localised at the defect"}], "formation_energy_with_fermi_level_at_valence_band_top_eV": {"+1": 0.2, "0": 1.19}, "formation_energy_with_fermi_level_in_mid_gap_eV": 1.19, "growth_for_these_energies": {"favours_the_defect": "most", "chemical_potentials_from_elements_at_0_K_eV": {"Ca": -0.94, "Mg": -0.46}, "in_equilibrium_with": ["solid CaAl₂O₄ from the Materials Project"]}, "unpaired_electrons": {"+1": 1, "0": 0}, "capture_of_a_carrier": {"charge_before": 1, "captures": "electron", "zero_phonon_line_eV": 6.19, "relaxation_energy_eV": 1.14, "mean_phonon_energy_meV": 85, "huang_rhys_factor": 13.5, "classical_barrier_to_nonradiative_capture_eV": 5.57, "emission_peak_if_radiative_eV": 5.04, "emission_width_at_300_K_eV": 0.76}}, "bader_charges": {"method": "Bader's partition of r²SCAN's density in our DFT code, on VASP's structures and spins, in units of e. They are usually much smaller than formal charges.", "by_the_cell's_charge": {"0": {"guest": 1.55, "atom_that_it_replaces": 1.75, "nearest_neighbours": [{"element": "O", "count": 4, "mean_charge": -1.69, "in_the_perfect_crystal": -1.73}]}}}, "second_code": {"method": "Our DFT code repeated the stable states in r²SCAN as single points on VASP's structures and spins, with its own PAW files and its own energies of the elements. It then searched each for a lower electronic state, with the spin free and the atoms held. The structures, the band edges, any change in a larger supercell and any hydrogen-like estimate are taken from the first calculation, so those aren't checked. For a localised carrier only the closed shell at its structure was repeated, since its energy is taken from that.", "levels_above_valence_band": {"(+1/0)": {"VASP_eV": 0.99, "dft_eV": 0.98, "difference_as_percent_of_the_gap": -0.2}}, "formation_energy_from_the_elements_in_mid_gap": {"dft_eV": 0.72, "difference_as_percent": -18.1}, "search_by_charge": {"0": "It found no state more than 0.05 eV lower."}}}, "HSE06": {"method": {"name": "HSE06 supercell at one k-point, with the atoms relaxed from where r²SCAN left them after a search in PBEsol, and corrected for its size, with r²SCAN's changes of energy in a larger supercell of 182 atoms", "program": "Our DFT code, after the semilocal runs in VASP 6.6.1, with our own scripts for the search, the relaxations and the size correction", "known_error": "As it's run here, against 18 measured levels of s and p elements on a site (13 in Si or Ge), this method was 0.08 eV off on average, or 9% of the gap (36% at worst), and mostly too high, where guessing mid-gap is 32% off. That passed our mark. The tests of the method as it's run here weren't blind: the calculation, and our rules for which values count, were refined after results on those cases had been seen, though nothing was fitted to them. It usually binds a localised hole less deeply than the study in r²SCAN does."}, "values": {"stable_charges": null, "transition_levels": null}}, "DD-RSH-CAM": {"method": {"name": "DD-RSH-CAM supercell at one k-point, with the atoms relaxed from where r²SCAN left them after a search in PBEsol, and corrected for its size, with r²SCAN's changes of energy in a larger supercell of 182 atoms", "program": "Our DFT code, after the semilocal runs in VASP 6.6.1, with our own scripts for the search, the relaxations and the size correction", "known_error": "As it's run here, against 16 measured levels of s and p elements on a site (13 in Si or Ge), this method was 0.10 eV off on average, or 10% of the gap (42% at worst), and mostly too high, where guessing mid-gap is 31% off. That passed our mark. It gave no value for 2 more. The tests of the method as it's run here weren't blind: the calculation, and our rules for which values count, were refined after results on those cases had been seen, though nothing was fitted to them. Localised holes have come out over 1 eV too deep, which for Li in MgO is over 150% of the measured depth."}, "values": {"host_band_gap_eV": 9.23, "stable_charges": [1, 0], "further_charges_may_be_stable": true, "transition_levels": [{"charges": "+1/0", "above_valence_band_eV": 1.5, "below_conduction_band_eV": 7.74}], "capture_of_a_carrier": {"charge_before": 1, "captures": "electron", "zero_phonon_line_eV": 7.74, "relaxation_energy_eV": 1.49, "mean_phonon_energy_meV": 84, "huang_rhys_factor": 17.8, "classical_barrier_to_nonradiative_capture_eV": 6.52, "emission_peak_if_radiative_eV": 6.24, "emission_width_at_300_K_eV": 0.87}}}}, "formation_energy_from_the_elements_in_mid_gap": {"about": "The guest comes from its element at 0 K, and any atom that it replaces returns to its own, so no compound limits their chemical potentials. The Fermi level is in the middle of HSE06's gap, and each method has its own lowest charge there. The elements have r²SCAN's structures and magnetic orders in each method, but for weak moments and moves worth under 0.05 eV, and any change that r²SCAN found in a larger supercell is added in each. Unless it's noted otherwise, the r²SCAN and rev-vdW-DF2 values are VASP's, shifted by our DFT code's difference from it on single points in r²SCAN. The HSE06 value comes from the same code and supercells as its levels, with no dispersion forces. The rev-vdW-DF2 value comes from single points in VASP on r²SCAN's structures and spins, at each charge within 0.5 eV of the lowest in r²SCAN. HSE06's and rev-vdW-DF2's formation energies haven't been checked against measurements.", "r²SCAN": {"program": "VASP, shifted towards our DFT code", "charge": 0, "energy_eV": 0.72}, "HSE06": {"no_value": "It isn't settled in this method."}, "rev-vdW-DF2": {"program": "VASP, shifted towards our DFT code", "charge": 0, "energy_eV": 0.69}, "agreement": {"on_the_sign": "they agree", "spread_eV": 0.03, "spread_as_percent_of_the_mean_size": 4}}, "explaining_quantities": {"about": "These are for the first supercell, and the charges that came out stable, except those whose energy is only an estimate. Each functional relaxes from the last one's structure, and stops once it's predicted to gain under 8 meV more (16 in r²SCAN, after its first step), so distances may be a few hundredths of an Å off its own minimum, or still the last one's. One k-point can split bonds that should be equal, by as much as 6% for a soft centre in a narrow gap, and so a splitting of that size doesn't show a real distortion. A guest's move off its site may be false too. Orbitals are Kohn–Sham ones at the supercell's one k-point, which misses the band edges, and count from that functional's own valence-band top with no correction for the cell's charge, so they aren't transition levels. The nearest atoms needn't all be bonded.", "host_band_edges_on_r²SCAN's_structure_with_the_mean_potentials_aligned": {"r²SCAN": {"valence_band_top_eV": 0.0, "conduction_band_bottom_eV": 6.2}, "HSE06": {"valence_band_top_eV": -0.86, "conduction_band_bottom_eV": 6.32}}, "host_static_permittivity_in_r²SCAN_principal_values": [8.0, 8.0, 8.0], "r²SCAN": {"moments_and_shares": "within VASP's atomic spheres", "nearest_atoms_of_the_replaced_atom_Å": {"O": [1.94, 1.94, 1.94, 1.94]}, "by_charge": {"+1": {"nearest_atoms_Å": {"O": [2.09, 2.09, 2.09, 2.13]}, "guest_off_its_site_Å": 0.07, "largest_move_of_a_host_atom_Å": 0.26, "percent_of_the_trapped_carrier_on_the_guest": 6}, "0": {"nearest_atoms_Å": {"O": [2.1, 2.1, 2.11, 2.11]}, "guest_off_its_site_Å": 0.01, "largest_move_of_a_host_atom_Å": 0.17, "the_cell's_moment_μB": 0, "highest_filled_orbital": {"eV": 0.11, "percent_on_the_guest": 3}, "lowest_empty_orbital": {"eV": 6.99, "percent_on_the_guest": 1}}}}, "HSE06": {"moments_and_shares": "Hirshfeld's and Voronoi's, in our DFT code", "nearest_atoms_of_the_replaced_atom_Å": {"O": [1.94, 1.94, 1.94, 1.94]}, "by_charge": {"0": {"is_settled": false, "nearest_atoms_Å": {"O": [2.09, 2.09, 2.09, 2.09]}, "guest_off_its_site_Å": 0.01, "largest_move_of_a_host_atom_Å": 0.15, "the_cell's_moment_μB": 0, "highest_filled_orbital": {"eV": 0.07, "percent_on_the_guest": 2}, "lowest_empty_orbital": {"eV": 8.0, "percent_on_the_guest": 1}}}}, "DD-RSH-CAM": {"moments_and_shares": "Hirshfeld's and Voronoi's, in our DFT code", "nearest_atoms_of_the_replaced_atom_Å": {"O": [1.95, 1.95, 1.95, 1.95]}, "by_charge": {"+2": {"is_settled": false, "nearest_atoms_Å": {"O": [2.12, 2.13, 2.13, 2.31]}, "guest_off_its_site_Å": 0.22, "largest_move_of_a_host_atom_Å": 0.81, "the_cell's_moment_μB": 0, "highest_filled_orbital": {"eV": 0.0, "percent_on_the_guest": 0}, "lowest_empty_orbital": {"eV": 7.73, "percent_on_the_guest": 8}}, "+1": {"nearest_atoms_Å": {"O": [2.09, 2.09, 2.09, 2.16]}, "guest_off_its_site_Å": 0.01, "largest_move_of_a_host_atom_Å": 0.22, "the_cell's_moment_μB": 1, "moment_on_the_guest_μB": 0.04, "highest_filled_orbital": {"eV": -0.01, "percent_on_the_guest": 1}, "lowest_empty_orbital": {"eV": 4.11, "percent_on_the_guest": 7}}, "0": {"nearest_atoms_Å": {"O": [2.1, 2.1, 2.1, 2.1]}, "guest_off_its_site_Å": 0.01, "largest_move_of_a_host_atom_Å": 0.15, "the_cell's_moment_μB": 0, "highest_filled_orbital": {"eV": 0.05, "percent_on_the_guest": 1}, "lowest_empty_orbital": {"eV": 10.11, "percent_on_the_guest": 1}}}}}, "structure": {"host": {"relaxed_in": "r²SCAN", "relaxed_by": "our DFT code", "origin_choice": 2, "cell": {"a": 8.085}, "sites": [["Mg", "8a", 0.125, 0.125, 0.125], ["Al", "16d", 0.5, 0.5, 0.5], ["O", "32e", 0.2636, 0.2636, 0.2636]], "starting_structure": "a measured one from the Crystallography Open Database"}, "defect_in_r²SCAN": {"supercell_vectors_Å": [[-8.085, -4.042, 4.042], [-4.042, 4.042, 8.085], [-4.042, 8.085, -4.042]], "the_16_nearest_atoms_from_the_guest_by_charge_Å": {"+1": [["O", 1.14, -1.24, -1.24], ["O", -1.24, -1.24, 1.14], ["O", -1.24, 1.15, -1.24], ["O", 1.23, 1.24, 1.23], ["O", 3.07, 0.85, -0.91], ["O", -0.91, 0.85, 3.08], ["O", 3.08, -0.93, 0.87], ["O", 0.87, -0.93, 3.08], ["O", 0.86, 3.09, -0.92], ["O", -0.92, 3.09, 0.86], ["Al", 3.01, -1.08, -1.07], ["Al", -1.07, -1.08, 3.01], ["Al", -1.08, 3.02, -1.08], ["O", 0.84, -3.17, 0.84], ["O", -3.17, 0.86, 0.86], ["O", 0.86, 0.86, -3.17]], "0": [["O", 1.22, -1.2, -1.22], ["O", -1.22, -1.2, 1.22], ["O", 1.21, 1.22, 1.21], ["O", -1.21, 1.23, -1.21], ["O", 0.89, -3.11, 0.89], ["O", -0.89, -3.11, -0.89], ["O", -0.89, 0.9, 3.13], ["O", 3.13, 0.9, -0.89], ["Al", -1.04, -3.05, 1.03], ["Al", 1.03, -3.05, -1.04], ["O", -3.14, -0.88, -0.9], ["O", 0.9, -0.89, 3.14], ["O", -0.9, -0.89, -3.14], ["O", 3.14, -0.89, 0.9], ["O", -3.14, 0.91, 0.9], ["O", 0.9, 0.91, -3.14]]}}}, "notes": {"on all the methods": ["Charges from +2 to −2 were calculated, in a supercell of 84 atoms whose images lie 9.9 Å apart. There, at one mean-value k-point, away from Γ, VASP relaxed 20 defect structures with PBEsol, and then, with r²SCAN, the best at each charge that the defect held. A relaxation stops, often at its first step in the second functional, once it is predicted to gain under 4 meV more in the first or 8 meV in the second (16 after its first step), and that gain is counted. One that runs out of steps may have up to 50 meV left. The size correction (after Kumagai and Oba) uses a static permittivity of 8.0. Of the structures in PBEsol, 4 began from random distortions, at a charge of 0. Where PBEsol left other forms near the best there, the lowest few were relaxed in r²SCAN too. That stage found no clearly lower state that is counted.", "An electron that might trap itself beside it wasn't sought.", "Every value leaves out spin–orbit coupling, which in r²SCAN hardly changes the host's gap.", "The host was relaxed with its symmetry kept. On a coarser k-mesh that both codes took, VASP's gap with the supercell's PAW files differs from our DFT code's in HSE06 by −0.018 eV (−0.3%), and in DD-RSH-CAM by −0.079 eV (−0.9%). The conduction-band bottom is set by our DFT code's gap, so depths below it from VASP's cells would change by as much against VASP's own.", "DD-RSH-CAM's share of exact exchange comes from the electronic permittivity in r²SCAN, and wasn't made self-consistent. Fitted to the screening in the random-phase approximation on r²SCAN's bands, its inverse range is 1.50 Å⁻¹.", "The search can still miss a lower structure. In 91 settled defects of a random sample, twelve further random starting structures at each charge that they held lowered the least energy at some Fermi level by over 0.1 eV in 11, in r²SCAN's first supercell. The median of those falls was 0.4 eV (17% of the gap), and the largest 1.9 eV. Counting unstable charges too, 27 of 424 states fell by over 0.1 eV. This record's values include no such further random structures.", "To scale any error here, 0.1 eV is 1.4% of this crystal's gap in HSE06. The tests and other runs of ours that the methods' notes cite mostly used earlier builds of the programs."], "on r²SCAN": ["Aligned by the mean electrostatic potential, HSE06's valence-band top lies 0.86 eV below r²SCAN's, and its conduction-band bottom 0.11 eV above r²SCAN's, whose gap is 6.20 eV with the supercell's settings. Unless it is said below, a deep level stays put while those edges move, so its depth changes by that edge's shift.", "With r²SCAN, VASP also relaxed the states that are stable or nearly so in a larger supercell, of 182 atoms whose images lie 12.8 Å apart, and corrected them likewise. That changed their energies by +0.03 eV at +1 with the hole trapped and −0.05 eV at 0. The results include those changes, while the structures and the relaxation that follows a capture are the first cell's. Any other charge takes the change of the nearest one that was repeated without a trapped carrier. Counting from the valence-band top, the first cell alone gave (+1/0) at 1.07 eV.", "At the level (+1/0) the hole is localised on a single O (one with 3 Al and 1 Ca neighbours). Its energy is taken from the orbital that it empties, in the distorted cell with that orbital filled, since r²SCAN would spread it out, and moves with the valence-band top from r²SCAN to HSE06.", "At a charge of 0, it has 4 O at 2.11 Å, where Mg had 4 O at 1.94 Å. At a charge of +1 the defect has the localised hole. 58% of its orbital is on one O, with 28% in all on three more O and 6% on one Ca nearby. The first O's 3 bonds to Al, of 1.87 Å, lengthen by 0.05 Å, and its bond to Ca, of 2.11 Å, lengthens by 0.03 Å.", "At a charge of +1 the defect can capture an electron from the conduction-band bottom, which frees 6.19 eV. The atoms then move, by 1.3 amu^½ Å in mass-weighted distance, and give 1.14 eV to phonons, so the emission peaks at 5.04 eV. Of that relaxation, 0.43 eV is the correction for the cell's size, mostly for the ions' polarisation beyond it. The motion and its forces are only those within the cell. By the forces that set off that motion, the phonons' mean energy is 85 meV, and so the Huang–Rhys factor is 13. That makes the band 0.73 eV wide at half its height in the cold, and 0.76 eV at 300 K. The two states' parabolas cross 5.6 eV up, which is the classical barrier to capture without light. Any error in HSE06's gap passes into these energies. Stiff modes rule the phonons' mean energy, so the Huang–Rhys factor is a lower bound. In our tests of an earlier version of this method in GaN, emission peaks were 0.15 to 0.9 eV too low, or 4 to 26% of its gap.", "By this method a hole also traps itself in the perfect crystal, by 0.67 eV, so no more than the rest of its depth binds it to the defect.", "With the Fermi level at the valence-band top, the formation energy is 1.32 eV at a charge of +2. By these runs that charge is never stable, and in a larger cell the defect may not keep it.", "O₂ is taken as no richer than at 1000 K and 1 bar, and all else is at 0 K.", "HSE06 often makes so wide a gap too narrow, by a few tenths of an eV or, in the widest, by over 2 eV, so levels may lie further from one edge or both than is given, and one just inside the true gap may be missed. The edges' error also passes into the formation energies of charged states, and of those with a shallow or localised carrier.", "The chemical potentials rest on energies at 0 K in r²SCAN, by our DFT code, of the elements, the host and any competing phases, each relaxed within its symmetry and searched for lower magnetic states in small cells. Those phases were picked from lists of known and predicted crystals by earlier calculations and learned potentials' estimates, so one may have been missed. Unmeasured cells that seem to be only the host with a little of the guest weren't counted.", "The formation energy depends only on the difference between the two chemical potentials, and other pairs may give the same.", "Only the nearest neighbours are listed, so longer bonds may be left out."], "on HSE06": ["Our DFT code then relaxed the perfect cell and three of the defect's structures in HSE06, on the same lattice. The perfect cell's atoms hardly moved. The valence-band top and the gap of 7.18 eV are HSE06's by our DFT code for the crystal's own cell, whose atoms were relaxed likewise, but on a k-mesh and with its symmetry kept. That hardly changed the gap.", "At each structure's end our DFT code searched for a lower electronic state, with the net spin free. The atoms were held in that search, so it can miss a state that is lower only once they have moved. For the states that count it found none more than 0.03 eV lower.", "With r²SCAN, VASP also relaxed the states that are stable or nearly so in a larger supercell, of 182 atoms whose images lie 12.8 Å apart, and corrected them likewise. That changed their energies by +0.03 eV at +1 and −0.05 eV at 0. HSE06 wasn't run in that cell, and its energies at those charges are given the same changes. Any other charge takes the change of the nearest one that was repeated without a trapped carrier. Where its own hole is spread and not trapped, that state takes the change of the one without it.", "Its levels in HSE06 aren't settled, since the study in r²SCAN, with self-interaction taken out, traps a hole on it, and the hybrid binds it less than that study does, and by under 0.6 eV if at all, starting from a structure from that study.", "Counting from the valence-band top, the study from r²SCAN's energies, in the same gap, has (+1/0) at 1.00 eV. That study's energy at a charge of +1 isn't plain r²SCAN's, whose self-interaction tends to spread a carrier. The trapped hole's energy is taken from its orbital, as calculated in the same structure without that carrier.", "These further numbers aren't settled. By HSE06's own states, at +2, +1 and 0, (+1/0) lies 0.13 eV above the valence-band top."], "on DD-RSH-CAM": ["Our DFT code then relaxed the perfect cell and three of the defect's structures in DD-RSH-CAM, on the same lattice. The perfect cell's atoms moved by up to 0.01 Å, which gained 0.05 eV, and the defect's structures were given the same moves beforehand. The valence-band top and the gap of 9.24 eV are DD-RSH-CAM's by our DFT code for the crystal's own cell, whose atoms were relaxed likewise, but on a k-mesh and with its symmetry kept. That narrowed the gap by 0.02 eV. DD-RSH-CAM's share of exact exchange falls from 100% at short range to 34% at long range, which is the inverse of the crystal's electronic permittivity, and is half way between at 0.3 Å.", "At a charge of +2, some of the holes are in a bond between the host's own O atoms. In DD-RSH-CAM the lowest such bond that we found in the perfect crystal, calculated likewise, has its own level (+2/0) 1.51 eV above the valence-band top. The defect's state in DD-RSH-CAM lies 0.25 eV higher than it would with such holes in such bonds far away (by that bond's energy in the first supercell), so they are taken as the host's, and that method counts no charge from +2 up. Whether a charge more positive than +1 is stable isn't known.", "At each structure's end our DFT code searched for a lower electronic state, with the net spin free. The atoms were held in that search, so it can miss a state that is lower only once they have moved. For the states that count it found none more than 0.03 eV lower.", "With r²SCAN, VASP also relaxed the states that are stable or nearly so in a larger supercell, of 182 atoms whose images lie 12.8 Å apart, and corrected them likewise. That changed their energies by +0.03 eV at +1 and −0.05 eV at 0. DD-RSH-CAM wasn't run in that cell, and its energies at those charges are given the same changes. Any other charge takes the change of the nearest one that was repeated without a trapped carrier. Where its own hole is spread and not trapped, that state takes the change of the one without it.", "As the Fermi level rises through the gap, the defect's charge seems to go from +2 to +1, then 0. (+2/+1) isn't settled, and came out 1.28 eV above the valence-band top and 7.96 eV below the conduction-band bottom. (+1/0) lies 1.50 eV above the valence-band top and 7.74 eV below the conduction-band bottom. No negative state was found to be stable in the gap.", "Counting from the valence-band top, the study from r²SCAN's energies, in HSE06's gap of 7.2 eV, has (+1/0) at 1.00 eV. That puts (+1/0) 6.19 eV below HSE06's conduction-band bottom. That study's energy at a charge of +1 isn't plain r²SCAN's, whose self-interaction tends to spread a carrier. The trapped hole's energy is taken from its orbital, as calculated in the same structure without that carrier.", "At a charge of 0, it has 4 O at 2.10 Å, where Mg had 4 O at 1.95 Å. At a charge of +1, with one unpaired electron and 72% of the atoms' spin on one O, it has 4 O at 2.09 to 2.16 Å, where Mg had 4 O at 1.95 Å. At a charge of +2, it has 4 O at 2.12 to 2.31 Å, where Mg had 4 O at 1.95 Å, and one O atom has moved 0.8 Å away from the defect's site, and two O have formed a bond of 1.47 Å.", "The defect's own relaxation in DD-RSH-CAM gained 0.15 eV at +2, 0.06 eV at +1 and 0.02 eV at 0. With self-interaction taken out, the study in r²SCAN traps a hole 1.00 eV from the valence-band top, at a charge of +1. Methods can differ by half an eV or more on such a carrier, even on one structure.", "At a charge of +1 the defect can capture an electron from the conduction-band bottom, which frees 7.74 eV. The atoms then move, by 1.4 amu^½ Å in mass-weighted distance, and give 1.49 eV to phonons, so the emission peaks at 6.24 eV. Of that relaxation, 0.44 eV is the correction for the cell's size, mostly for the ions' polarisation beyond it. The motion and its forces are only those within the cell. By the forces that set off that motion, the phonons' mean energy is 84 meV, and so the Huang–Rhys factor is 18. That makes the band 0.84 eV wide at half its height in the cold, and 0.87 eV at 300 K. The two states' parabolas cross 6.5 eV up, which is the classical barrier to capture without light. Any error in DD-RSH-CAM's gap passes into these energies. Stiff modes rule the phonons' mean energy, so the Huang–Rhys factor is a lower bound. This hybrid's light, as it's calculated here, wasn't checked against measurement.", "In our tests on oxides of Zn, Cd or main-group metals, DD-RSH-CAM's gap was usually wider than the measured one, in nine of them by 0.7 eV on average. So this gap may be too wide, and levels may lie nearer one edge or both than is given.", "The search can miss holes that are trapped on separate anions, and the hybrid was given a further start for them only where its notes say so, on one choice of atoms. So a state with several holes may lie lower than any here, by some tenths of an eV or more, which would move or add levels on the valence band's side.", "This Ca has no valence electron left to give once the defect's charge is 0, so at +2 the further holes are on the host's atoms.", "Only the nearest neighbours are listed, so longer bonds may be left out."]}, "run_times": ["HSE06 single point, with a search for lower states, in our DFT code (84 atoms): 163 s on 8 vCPUs (AMD EPYC).", "HSE06 relaxation, with a search for lower states, in our DFT code, 4 runs (84 atoms): 75 to 583 s each on 8 vCPUs (AMD EPYC, Intel Xeon).", "HSE06 band edges of the host in our DFT code (14 atoms): 12 s on 16 vCPUs (AMD EPYC).", "HSE06 relaxation of the host's own cell in our DFT code (14 atoms): 20 s on 8 vCPUs (AMD EPYC).", "HSE06 band edges of the host in our DFT code (14 atoms): 80 s on 8 vCPUs (Intel Xeon).", "DD-RSH-CAM single point, with a search for lower states, in our DFT code, 2 runs (84 atoms): 198 to 335 s each on 8 vCPUs (AMD EPYC, Intel Xeon).", "DD-RSH-CAM relaxation, with a search for lower states, in our DFT code, 4 runs (84 atoms): 305 to 1,712 s each on 8 vCPUs (AMD EPYC, Intel Xeon).", "DD-RSH-CAM band edges of the host in our DFT code (14 atoms): 18 s on 16 vCPUs (AMD EPYC).", "DD-RSH-CAM relaxation of the host's own cell in our DFT code (14 atoms): 108 s on 8 vCPUs (Intel Xeon).", "DD-RSH-CAM band edges of the host in our DFT code (14 atoms): 52 s on 8 vCPUs (AMD EPYC).", "r²SCAN single point, with a search for lower states, in our DFT code, 3 runs (84 atoms): 34 to 101 s each on 8 vCPUs (AMD EPYC, Intel Xeon).", "r²SCAN single point of a reference in our DFT code, 2 runs (1 to 2 atoms): 3 to 4 s each on 8 vCPUs (AMD EPYC)."]}